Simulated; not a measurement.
{"formula": "Y3CoO6", "space_group": "Cmc2_1", "property": "surface energy and band edges", "of": {"face": "(0 1 0)", "termination": "2 O, with O at 0.27 Å and 3 Y at 0.99 Å beneath it as cut"}, "method": {"name": "r²SCAN+U (U = 2.3 eV on Co) on a slab, with HSE06 for the band edges that are marked so", "program": "dft", "known_error": "Magnets with a gap are untested, and on ten faces of other crystals ionisation energies were on average 0.8 eV too low in r²SCAN and 0.4 eV off in HSE06, and up to 1.7 and 1.1 too low. No slab in those tests had a U."}, "notes": ["The slab was started in the crystal's magnetic order, and no other was tried at the face.", "The band edges are the crystal's own, and leave out the face's states in the gap.", "The moments are sizes, for each element's outermost atoms, however deep those lie. Each is within a sphere whose radius is about 0.4 of its atom's shortest bond, so a change in that bond at the face changes the value by that alone.", "The cut breaks 25.0 Y–O (2.24 to 2.63 Å) bonds per nm², for the two new faces together.", "The slab is bare and stoichiometric. A learned potential (PET-OMat) chose its cut and starting positions, from which r²SCAN+U relaxed it, with its middle held. A reconstruction may have been missed.", "The remaining notes are on the crystal's structure and ground state.", "In our tests on oxides, the gap in r²SCAN with a U missed measured ones by 0.5 eV on average, and was about as often too wide as too narrow.", "r²SCAN+U can choose the wrong magnetic order, or give one to a crystal that really has none."], "caution": "Some of these results are doubtful; see the notes after them.", "structure": {"cell": {"a": 8.851, "b": 11.069, "c": 5.413}, "sites": [["Y", "4a", 0, 0.1025, 0], ["Y", "8b", 0.1964, 0.3918, 0.0504], ["Co", "4a", 0, 0.3142, 0.579], ["O", "4a", 0, 0.2841, 0.2483], ["O", "4a", 0, 0.4589, 0.7486], ["O", "8b", 0.1567, 0.2368, 0.766], ["O", "8b", 0.1606, 0.017, 0.2767]], "relaxed_in": "r²SCAN+U (U = 2.3 eV on Co)", "starting_structure": "a calculated one from the Alexandria database", "slab": {"atoms": 60, "thickness_A": 16.6, "surface_cell": {"a": 5.41, "b": 8.85, "gamma": 90.0}}}, "values": {"surface_energy_J_per_m2": 1.79, "ionisation_energy_eV": 6.4, "electron_affinity_eV": 4.4, "ionisation_energy_hse06_eV": 7.2, "electron_affinity_hse06_eV": 3.89, "gap_at_face_eV": 1.56, "filled_surface_states_above_valence_top_eV": 0.43, "tensile_surface_stress_averaged_over_directions_N_per_m": -1.0, "outer_atoms_move_out_from_slab_middle_A": {"O": -0.24}, "moment_within_spheres_of_topmost_atoms_μB": {"Co": 2.77}, "their_moment_within_spheres_in_the_crystal_μB": {"Co": 2.79}}, "ground_state": {"method": "r²SCAN+U", "program": "dft", "energy_above_hull_meV_per_atom": 33, "magnetic_order": "ferromagnetic"}, "notes_on_the_results": {"notes": ["Those differ slightly, which adds to the error of any difference between the runs, and can by itself fail a check.", "In HSE06 the crystal and the slab may have their open shells in different states, so its band edges are less sure.", "In the slab's middle, the orbitals that have a U started from the crystal's own filling. Near its faces they went on from a thinner slab's, which had started from that too. The free atoms were slightly shaken. Some or all of the outer Co ions ended in another filling than the crystal's. The outer ions' other fillings weren't searched, and one may lie lower.", "Another cut of this face, which the learned potential puts about as low or lower, wasn't calculated to the end or failed a check."]}, "run_times": {"this_property": ["The learned potential PET-OMat, first guess at the structure, which DFT may not use (20 atoms): 10 s on 4 vCPUs (AMD EPYC).", "The learned potential PET-OMat, screening and relaxations of candidate slabs, 5 runs: from 77 s (at most 96 atoms, 1 face) to 5.9 min (at most 96 atoms, 11 faces) on 16 vCPUs (AMD EPYC), summing to 18 min.", "r²SCAN+U relaxation in a fixed cell, 10 runs (spin-polarised): from 41 s (20 atoms, 48 k-points, 5 steps) to 16 min (100 atoms, 6 k-points, cell with vacuum, 9 steps) on 16 vCPUs, summing to 34 min.", "r²SCAN+U single point, 4 runs (20 atoms, spin-polarised): from 41 s (48 k-points) to 77 s (54 k-points) on 4 vCPUs (Intel Xeon), summing to 3.9 min.", "r²SCAN+U single point, 11 runs (spin-polarised): from 28 s (40 atoms, 6 k-points, cell with vacuum) to 9.2 min (20 atoms, 920 k-points) on 16 vCPUs (Intel Xeon), summing to 24 min.", "r²SCAN+U single point (120 atoms, 40 k-points, spin-polarised, cell with vacuum): 29 min on 32 vCPUs (Intel Xeon).", "r²SCAN+U single point with band energies, 3 runs (spin-polarised, cell with vacuum): from 6.9 min to 7.5 min (both of those: 60 atoms, 12 k-points, bands at 29 k-points) on 16 vCPUs (Intel Xeon), summing to 22 min.", "r²SCAN+U single point with band energies (20 atoms, 36 k-points, bands at 1 k-point, spin-polarised): 34 s on 4 vCPUs (Intel Xeon).", "HSE06 single point with band energies (20 atoms, 36 k-points, bands at 2 k-points, spin-polarised): 99 s on 16 vCPUs (Intel Xeon).", "HSE06 single point, 2 runs (40 atoms, 6 k-points, spin-polarised, cell with vacuum): 73 to 94 min each on 16 vCPUs (Intel Xeon).", "r²SCAN+U single point (120 atoms, 6 k-points, spin-polarised, cell with vacuum): 32 min on 32 vCPUs (Intel Xeon).", "HSE06 single point, unfinished (60 atoms, 6 k-points, spin-polarised, cell with vacuum): 20 h on 16 vCPUs (Intel Xeon).", "Together these used 424 vCPU-hours.", "These runs were for 5 cuts of its faces together."]}}